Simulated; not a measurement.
{"formula": "NbO2", "space_group": "I4_1/a", "property": "a dopant's or impurity's charge states, levels and formation energy", "of": {"defect": "interstitial Ru"}, "series": ["Guests between the atoms in NbO2 (I4_1/a)", "Ru between the atoms in different crystals"], "results": {"r²SCAN": {"method": {"name": "r²SCAN supercell at one k-point, searched from several starting structures in PBEsol, corrected for its size, and set against HSE06's band edges", "program": "VASP 6.6.1 for the supercells and the alignment of the band edges, and our DFT code for the host's permittivities, gap in HSE06 and competing phases, with our own scripts for the search, the relaxations and the size correction", "known_error": "As it's run here, against 10 measured levels of interstitials (all in Si or Ge), this method was 0.08 eV off on average, or 7% of the gap (18% at worst), where guessing mid-gap is 27% off. Any that it didn't find in the gap (2) count as at its edge. That passed our mark. As it's run here, against 33 measured levels of 4d and 5d metals on a site (21 in Si or Ge), this method was 0.18 eV off on average, or 14% of the gap (35% at worst), and mostly too high, where guessing mid-gap is 26% off. Any that it didn't find in the gap (5) count as at its edge. That passed our mark. The tests of the method as it's run here weren't blind: the calculation, and our rules for which values count, were refined after results on those cases had been seen, though nothing was fitted to them. Formation energies were checked only for 8 interstitial 3d metals in Si, and were 0.43 eV (16%) from measured ones on average, and mostly too low.", "formation_energies": "They are VASP's, and aren't shifted to our DFT code's, since no repeat in that code gave one. Only one of the host's elements is set by our DFT code's formation energy of the host. VASP's PAW files here are lighter, and on 247 binary compounds such files' formation energies differed from our DFT code's by 2% on average, but by up to 0.6 eV an ion in oxides."}, "values": {"stable_charges": null, "transition_levels": null, "formation_energy_with_fermi_level_at_valence_band_top_eV": null, "formation_energy_with_fermi_level_in_mid_gap_eV": null}}, "HSE06": {"method": {"name": "HSE06 supercell at one k-point, with the atoms relaxed from where r²SCAN left them after a search in PBEsol, and corrected for its size", "program": "Our DFT code, after the semilocal runs in VASP 6.6.1, with our own scripts for the search, the relaxations and the size correction", "known_error": "As it's run here, against 9 measured levels of interstitials (all in Si or Ge), this method was 0.13 eV off on average, or 12% of the gap (28% at worst), where guessing mid-gap is 26% off. Any that it didn't find in the gap (2) count as at its edge. That missed our pass mark, since it lacked over a fifth of the levels. It gave no value for 1 more. As it's run here, against 33 measured levels of 4d and 5d metals on a site (21 in Si or Ge), this method was 0.12 eV off on average, or 10% of the gap (32% at worst), and mostly too high, where guessing mid-gap is 26% off. Any that it didn't find in the gap (6) count as at its edge. That passed our mark. The tests of the method as it's run here weren't blind: the calculation, and our rules for which values count, were refined after results on those cases had been seen, though nothing was fitted to them."}, "values": {"stable_charges": null, "transition_levels": null}}, "DD-RSH-CAM": {"method": {"name": "DD-RSH-CAM supercell at one k-point, with the atoms relaxed from where r²SCAN left them after a search in PBEsol, and corrected for its size", "program": "Our DFT code, after the semilocal runs in VASP 6.6.1, with our own scripts for the search, the relaxations and the size correction", "known_error": "As it's run here, against 9 measured levels of interstitials (all in Si or Ge), this method was 0.23 eV off on average, or 20% of the gap (54% at worst), and mostly too high, where guessing mid-gap is 26% off. Any that it didn't find in the gap (2) count as at its edge. That missed our pass mark, since it lacked over a fifth of the levels. It gave no value for 1 more. As it's run here, against 31 measured levels of 4d and 5d metals on a site (21 in Si or Ge), this method was 0.17 eV off on average, or 13% of the gap (32% at worst), and mostly too high, where guessing mid-gap is 25% off. Any that it didn't find in the gap (6) count as at its edge. That passed our mark. It gave no value for 2 more. The tests of the method as it's run here weren't blind: the calculation, and our rules for which values count, were refined after results on those cases had been seen, though nothing was fitted to them."}, "values": {"stable_charges": null, "transition_levels": null}}}, "explaining_quantities": {"about": "These are for the first supercell, and the charges that came out stable, except those whose energy is only an estimate. Each functional relaxes from the last one's structure, and stops once it's predicted to gain under 8 meV more (16 in r²SCAN, after its first step), so distances may be a few hundredths of an Å off its own minimum, or still the last one's. One k-point can split bonds that should be equal, by as much as 6% for a soft centre in a narrow gap, and so a splitting of that size doesn't show a real distortion. A guest's move off its site may be false too. Orbitals are Kohn–Sham ones at the supercell's one k-point, which misses the band edges, and count from that functional's own valence-band top with no correction for the cell's charge, so they aren't transition levels. The nearest atoms needn't all be bonded.", "host_band_edges_on_r²SCAN's_structure_with_the_mean_potentials_aligned": {"r²SCAN": {"valence_band_top_eV": 0.0, "conduction_band_bottom_eV": 0.7}, "HSE06": {"valence_band_top_eV": -0.5, "conduction_band_bottom_eV": 1.0}}, "r²SCAN": {"moments_and_shares": "within VASP's atomic spheres", "by_charge": {"+6": {"is_settled": false, "nearest_atoms_Å": {"O": [1.99, 2.03, 2.05, 2.13, 2.26]}, "largest_move_of_a_host_atom_Å": 0.59, "the_cell's_moment_μB": 0, "highest_filled_orbital": {"eV": 0.28, "percent_on_the_guest": 1}, "lowest_empty_orbital": {"eV": 0.8, "percent_on_the_guest": 2}}, "+5": {"is_settled": false, "nearest_atoms_Å": {"O": [2.02, 2.04, 2.07, 2.08, 2.09, 2.11]}, "largest_move_of_a_host_atom_Å": 0.48, "the_cell's_moment_μB": 1, "moment_on_the_guest_μB": 0.06, "highest_filled_orbital": {"percent_on_the_guest": 0}, "lowest_empty_orbital": {"eV": 0.72, "percent_on_the_guest": 6}}, "+4": {"is_settled": false, "nearest_atoms_Å": {"O": [2.03, 2.04, 2.08, 2.08, 2.09, 2.12]}, "largest_move_of_a_host_atom_Å": 0.51, "the_cell's_moment_μB": 0, "highest_filled_orbital": {"eV": 0.25, "percent_on_the_guest": 3}, "lowest_empty_orbital": {"eV": 0.77, "percent_on_the_guest": 0}}, "+2": {"is_settled": false, "nearest_atoms_Å": {"O": [2.03, 2.03, 2.09, 2.09, 2.1, 2.1]}, "largest_move_of_a_host_atom_Å": 0.56, "the_cell's_moment_μB": 0, "highest_filled_orbital": {"eV": 0.15, "percent_on_the_guest": 1}, "lowest_empty_orbital": {"eV": 0.82, "percent_on_the_guest": 4}}, "0": {"is_settled": false, "nearest_atoms_Å": {"O": [2.01, 2.02, 2.07, 2.15, 2.3]}, "largest_move_of_a_host_atom_Å": 0.57, "the_cell's_moment_μB": 0, "highest_filled_orbital": {"eV": 0.2, "percent_on_the_guest": 12}, "lowest_empty_orbital": {"eV": 0.8, "percent_on_the_guest": 1}}}}, "HSE06": {"moments_and_shares": "Hirshfeld's and Voronoi's, in our DFT code", "by_charge": {"+6": {"is_settled": false, "nearest_atoms_Å": {"O": [1.96, 2.04, 2.05, 2.13, 2.3]}, "largest_move_of_a_host_atom_Å": 0.62, "the_cell's_moment_μB": 0, "highest_filled_orbital": {"eV": 0.37, "percent_on_the_guest": 0}, "lowest_empty_orbital": {"eV": 1.55, "percent_on_the_guest": 1}}, "+4": {"is_settled": false, "nearest_atoms_Å": {"O": [2.03, 2.03, 2.09, 2.09, 2.09, 2.11]}, "largest_move_of_a_host_atom_Å": 0.5, "the_cell's_moment_μB": 0, "highest_filled_orbital": {"eV": 0.41, "percent_on_the_guest": 1}, "lowest_empty_orbital": {"eV": 1.59, "percent_on_the_guest": 1}}, "0": {"is_settled": false, "nearest_atoms_Å": {"O": [1.99, 2.02, 2.06, 2.17, 2.29]}, "largest_move_of_a_host_atom_Å": 0.53, "the_cell's_moment_μB": 0, "highest_filled_orbital": {"eV": 0.31, "percent_on_the_guest": 15}, "lowest_empty_orbital": {"eV": 1.64, "percent_on_the_guest": 0}}}}, "DD-RSH-CAM": {"moments_and_shares": "Hirshfeld's and Voronoi's, in our DFT code", "by_charge": {"+6": {"is_settled": false, "nearest_atoms_Å": {"O": [1.95, 2.04, 2.06, 2.12, 2.31]}, "the_cell's_moment_μB": 0, "highest_filled_orbital": {"eV": 0.35, "percent_on_the_guest": 0}, "lowest_empty_orbital": {"eV": 1.59, "percent_on_the_guest": 1}}, "+4": {"is_settled": false, "nearest_atoms_Å": {"O": [2.02, 2.02, 2.09, 2.09, 2.1, 2.1]}, "largest_move_of_a_host_atom_Å": 0.49, "the_cell's_moment_μB": 0, "highest_filled_orbital": {"eV": 0.41, "percent_on_the_guest": 1}, "lowest_empty_orbital": {"eV": 1.62, "percent_on_the_guest": 0}}, "+2": {"is_settled": false, "nearest_atoms_Å": {"O": [2.0, 2.01, 2.07, 2.08, 2.09, 2.1]}, "the_cell's_moment_μB": 0, "highest_filled_orbital": {"eV": 0.28, "percent_on_the_guest": 0}, "lowest_empty_orbital": {"eV": 1.74, "percent_on_the_guest": 1}}, "0": {"is_settled": false, "nearest_atoms_Å": {"O": [1.98, 2.01, 2.06, 2.17, 2.28]}, "largest_move_of_a_host_atom_Å": 0.52, "the_cell's_moment_μB": 0, "highest_filled_orbital": {"percent_on_the_guest": 16}, "lowest_empty_orbital": {"eV": 1.67, "percent_on_the_guest": 0}}}}}, "structure": {"host": {"relaxed_in": "r²SCAN", "relaxed_by": "our DFT code", "origin_choice": 2, "cell": {"a": 13.726, "c": 5.99}, "sites": [["Nb", "16f", 0.114, 0.1244, 0.4736], ["Nb", "16f", 0.1251, 0.3845, 0.2206], ["O", "16f", 0.0127, 0.3742, 0.9898], ["O", "16f", 0.0259, 0.3757, 0.5032], ["O", "16f", 0.1251, 0.0129, 0.2573], ["O", "16f", 0.125, 0.0239, 0.7486]], "starting_structure": "a measured one from the Crystallography Open Database"}, "defect_in_r²SCAN": {"supercell_vectors_Å": [[-6.863, -6.863, -2.995], [-6.863, 6.863, -2.995], [0.0, 0.0, -11.981]], "the_16_nearest_atoms_from_the_guest_by_charge_Å": {"+6, not settled": [["O", 1.98, -0.17, 0.14], ["O", -1.96, 0.51, 0.13], ["O", -0.6, -1.43, -1.34], ["O", 0.27, 1.56, 1.42], ["O", 0.18, 1.87, -1.26], ["Nb", 1.5, -1.54, -1.35], ["Nb", -1.95, -1.8, 0.23], ["Nb", 1.45, -1.57, 1.65], ["O", -0.69, -1.9, 1.9], ["Nb", 1.89, 2.16, 0.12], ["Nb", -1.85, 2.04, -1.48], ["O", 1.52, -0.23, -2.83], ["O", 1.39, -2.94, 0.11], ["Nb", -2.23, 1.86, 1.68], ["O", 1.38, -0.21, 3.06], ["O", -1.98, 0.57, -2.79]], "+5, not settled": [["O", -0.44, 1.97, -0.02], ["O", 0.14, -2.03, 0.02], ["O", -1.53, -0.3, -1.37], ["O", 1.52, 0.52, -1.32], ["O", 1.46, 0.57, 1.38], ["O", -1.63, -0.25, 1.31], ["Nb", 1.63, -1.57, -1.37], ["Nb", 1.61, -1.56, 1.45], ["Nb", -2.06, -1.97, -0.03], ["Nb", 1.83, 2.29, 0.02], ["Nb", -2.12, 1.76, 1.54], ["Nb", -1.78, 2.1, -1.61], ["O", 0.31, -1.62, -2.91], ["O", 0.27, -1.5, 3.01], ["O", 3.08, -1.5, 0.06], ["O", -0.36, 1.79, -2.95]], "+4, not settled": [["O", -0.29, 2.01, 0.0], ["O", 0.1, -2.04, -0.01], ["O", -1.57, -0.32, -1.33], ["O", 1.47, 0.53, 1.38], ["O", 1.54, 0.48, -1.33], ["O", -1.65, -0.33, 1.29], ["Nb", 1.68, -1.59, -1.32], ["Nb", 1.62, -1.61, 1.39], ["Nb", -2.07, -2.0, -0.06], ["Nb", -1.92, 1.73, 1.38], ["Nb", 1.84, 2.29, 0.02], ["Nb", -1.88, 1.98, -1.4], ["O", 0.31, -1.67, -2.89], ["O", 0.28, -1.54, 2.98], ["O", -0.48, 1.71, -2.91], ["O", -0.5, 1.78, 2.9]], "+2, not settled": [["O", 2.02, -0.1, -0.11], ["O", -2.02, 0.15, -0.16], ["O", -0.42, -1.55, 1.34], ["O", 0.37, 1.55, 1.35], ["O", -0.19, -1.56, -1.39], ["O", 0.21, 1.58, -1.37], ["Nb", 1.65, -1.65, 1.21], ["Nb", -1.71, 1.66, 1.21], ["Nb", -1.87, -2.0, -0.27], ["Nb", 1.83, 2.11, -0.19], ["Nb", 1.92, -1.67, -1.61], ["Nb", -1.95, 1.77, -1.62], ["O", 1.69, -0.44, 2.91], ["O", 1.68, -0.12, -2.96], ["O", -1.72, 0.21, -2.96], ["O", -1.78, 0.38, 2.92]], "0, not settled": [["O", 2.0, -0.13, -0.2], ["O", -2.0, 0.3, -0.11], ["O", -0.48, -1.55, 1.27], ["O", 0.15, 1.58, -1.45], ["O", 0.3, 1.85, 1.34], ["Nb", 1.55, -1.72, 1.06], ["Nb", -1.84, -1.74, -0.56], ["Nb", 1.75, 2.1, -0.28], ["Nb", 1.62, -1.66, -1.64], ["Nb", -1.71, 1.7, 1.51], ["O", -0.36, -2.16, -1.94], ["O", 1.65, -0.32, 2.59], ["Nb", -1.96, 1.72, -1.82], ["O", -1.89, 0.21, 2.86], ["O", 1.52, -0.18, -3.14], ["O", -1.78, 3.06, -0.14]]}}}, "notes": {"on all the methods": ["Charges from +6 to 0 were calculated, in a supercell of 96 atoms whose images lie 10.2 Å apart. There, at one mean-value k-point, away from Γ, VASP relaxed 85 defect structures with PBEsol, and then, with r²SCAN, the best at each charge that the defect held. A relaxation stops, often at its first step in the second functional, once it is predicted to gain under 4 meV more in the first or 8 meV in the second (16 after its first step), and that gain is counted. One that runs out of steps may have up to 50 meV left. The size correction (after Kumagai and Oba) uses a static permittivity of 22 to 36 by axis.", "Only its likeliest places were calculated, so a lower one may have been missed.", "A guest that takes a host atom's site, and leaves that atom between the others, can count as this defect too, but the search often misses such forms. The values aren't compared with those of the two as separate defects, which may cost less.", "Only the nearest neighbours are listed, so longer bonds may be left out.", "Every value leaves out spin–orbit coupling, which in r²SCAN hardly changes the host's gap.", "The host was relaxed with its symmetry kept. On a coarser k-mesh that both codes took, VASP's gap with the supercell's PAW files differs from our DFT code's in HSE06 by −0.031 eV (−2.1%).", "DD-RSH-CAM's share of exact exchange comes from the electronic permittivity in r²SCAN, and wasn't made self-consistent. Fitted to the screening in the random-phase approximation on r²SCAN's bands, its inverse range is 1.37 Å⁻¹.", "The search can miss a lower structure. In the quickest 59 settled defects of a random sample, twelve further random starting structures at each charge that they held lowered the least energy at some Fermi level by over 0.1 eV in 8, in r²SCAN's first supercell, and by up to 1.3 eV (26% of that gap). This record's search had no such random structures.", "These energies are the first supercell's alone, at one k-point. ", "To scale any error here, 0.1 eV is 6.7% of this crystal's gap in HSE06. The tests and other runs of ours that the methods' notes cite mostly used earlier builds of the programs."], "on r²SCAN": ["The band edges are HSE06's, by our DFT code, 1.5 eV apart, with the top placed by VASP. Aligned by the mean electrostatic potential, HSE06's valence-band top lies 0.50 eV below r²SCAN's, and its conduction-band bottom 0.31 eV above r²SCAN's, whose gap is 0.70 eV with the supercell's settings. Unless it is said below, a deep level stays put while those edges move, so its depth changes by that edge's shift.", "The defect's levels aren't settled, since the perfect crystal itself gains by the distortion that the defect sets off.", "What follows is what came out all the same, and none of it is settled. Started from the distortion around one of the defect's states, the perfect supercell falls by 0.55 eV in PBEsol, and each state's energy may hold a gain of that kind. As the Fermi level rises through the gap, the defect's charge goes from +6 to +5, then +4, then +2, then 0. (+6/+5) lies 0.32 eV above the valence-band top and 1.18 eV below the conduction-band bottom. (+5/+4) lies 0.63 eV above the valence-band top and 0.87 eV below the conduction-band bottom. (+4/+2) isn't settled: at a charge of +3, no sure result came of the search for a distortion that traps its electron. Whatever that state's energy, the charges +4 and +2 cross 0.80 eV above the valence-band top and 0.70 eV below the conduction-band bottom. The charge of +2 may not be stable at all, since the state at a charge of +3 may lie lower. (+2/0) isn't settled: at a charge of +1, its electron might trap itself in so polar a crystal, and no distortion that would trap it was calculated. Whatever that state's energy, the charges +2 and 0 cross 1.11 eV above the valence-band top and 0.39 eV below the conduction-band bottom. The charge of 0 may not be stable at all, since the state at a charge of +1 may lie lower.", "At a charge of +2, it has 6 O at 2.03 to 2.10 Å. At a charge of +4, it has 6 O at 2.03 to 2.12 Å. At a charge of 0, it has 5 O at 2.01 to 2.30 Å. At a charge of +5, with one unpaired electron and 76% of the atoms' spin on two Nb, it has 6 O at 2.02 to 2.11 Å. At a charge of +6, it has 5 O at 1.99 to 2.26 Å.", "Formation energy, not settled: 3.30 eV with the Fermi level in mid-gap (−0.65 eV at the valence-band top and 4.13 eV at the conduction-band bottom), under the conditions of growth that favour the defect most, with a chemical potential, counted from the element at 0 K, of 0.00 eV for Ru, in equilibrium with elemental Ru. Where the energy is below zero, the defect would form until it had moved the Fermi level.", "At a charge of +5 the defect can capture an electron from the conduction-band bottom, which frees 0.87 eV. Its luminescence isn't settled, since its levels aren't, so these numbers are only for information. The atoms then move, by 7.8 amu^½ Å in mass-weighted distance, and give 0.33 eV to phonons, so the emission peaks at 0.54 eV. Of that relaxation, 0.11 eV is the correction for the cell's size, mostly for the ions' polarisation beyond it. The motion and its forces are only those within the cell. By the forces that set off that motion, the phonons' mean energy is 43 meV, and so the Huang–Rhys factor is 7.6. That makes the band 0.28 eV wide at half its height in the cold, and 0.34 eV at 300 K. The two states' parabolas cross 0.22 eV up, which is the classical barrier to capture without light. Any error in HSE06's gap passes into these energies.", "Where Ru has a partly filled d or f shell, its levels are less sure, since r²SCAN misplaces such a shell. No run was made at a negative charge, since the search stops where PBEsol shows no level of the defect's own for more electrons, so such a state isn't ruled out. At a charge of +6 the correction for the cell's size is 2.2 eV. It takes the charge as a point, and hasn't been tested here at so high a charge, so what rests on that state is less sure than usual. The search stops at a charge of +6, though the defect may have more electrons to lose. So a level may be missing, and the formation energy too high where the Fermi level is low. No sure result came of the search for a distortion that traps an electron at a charge of +4, so a lower state at a charge of +3 may have been missed.", "These further numbers aren't settled. States at a charge of +3 and +1 aren't counted, since a carrier might trap itself more deeply. If they are counted, then by r²SCAN's own states, at +6, +5, +4, +3, +2, +1 and 0, (+4/+3) lies 0.72 eV below the conduction-band bottom, (+3/+2) lies 0.68 eV below the conduction-band bottom, (+2/+1) lies 0.40 eV below the conduction-band bottom and (+1/0) lies 0.38 eV below the conduction-band bottom.", "The chemical potentials rest on energies at 0 K in r²SCAN, by our DFT code, of the elements, the host and any competing phases, each relaxed within its symmetry and searched for lower magnetic states in small cells. Those phases were picked from lists of known and predicted crystals by earlier calculations and learned potentials' estimates, so one may have been missed. Unmeasured cells that seem to be only the host with a little of the guest weren't counted."], "on HSE06": ["The defect's levels aren't settled, since the perfect crystal itself gains by the distortion that the defect sets off. What follows is what came out all the same, and none of it is settled. Started from the distortion around one of the defect's states, the perfect supercell falls by 0.55 eV in PBEsol, and each state's energy may hold a gain of that kind.", "Our DFT code then relaxed the perfect cell and seven of the defect's structures in HSE06, on the same lattice. The perfect cell's atoms moved by up to 0.03 Å, which gained 0.30 eV, and the defect's structures were given the same moves beforehand. The valence-band top and the gap of 1.50 eV are HSE06's by our DFT code for the crystal's own cell, whose atoms were relaxed likewise, but on a k-mesh and with its symmetry kept. That hardly changed the gap.", "At each structure's end our DFT code searched for a lower electronic state, with the net spin free. The atoms were held in that search, so it can miss a state that is lower only once they have moved. For the states that count it found none more than 0.03 eV lower.", "As the Fermi level rises through the gap, the defect's charge goes from +6 to +4, then 0. (+6/+4) lies 0.27 eV above the valence-band top and 1.23 eV below the conduction-band bottom. It takes more than one electron at once (negative U), and there the charge +5 lies 0.11 eV higher. (+4/0) isn't settled: at a charge of +3, no sure result came of the search for a distortion that traps its electron. Whatever that state's energy, the charges +4 and +2 cross 1.01 eV above the valence-band top and 0.49 eV below the conduction-band bottom. The charge of 0 may not be stable at all, since the state at a charge of +1 may lie lower.", "Counting from the valence-band top, the study from r²SCAN's energies, in the same gap, has (+6/+5) at 0.32 eV; (+5/+4) at 0.63 eV; (+4/+2) unsettled at 0.80 eV; (+2/0) unsettled at 1.11 eV.", "At a charge of +4, it has 6 O at 2.03 to 2.11 Å. At a charge of 0, it has 5 O at 1.99 to 2.29 Å. At a charge of +6, it has 5 O at 1.96 to 2.30 Å.", "At a charge of +2 it can rearrange, but the best such structure that was found misses being stable by 0.01 eV where it comes nearest: it has 6 O at 2.01 to 2.10 Å.", "The defect's own relaxation in HSE06 gained 1.23 eV at +6, 0.85 eV at +5, 0.55 eV at +4, 0.77 eV at +2 and 0.53 eV at 0.", "At a charge of +6 the defect can capture an electron from the conduction-band bottom, which frees 1.12 eV. Its luminescence isn't settled, since too much of its relaxation depends on how the final state lies in the supercell. The atoms then rearrange, by 34.8 amu^½ Å in mass-weighted distance. An atom moves by 1.5 Å or more, even to the nearest copy of the final structure. Any error in HSE06's gap passes into these energies. The two charges' structures weren't found in matching places and orientations, and copies that are alike in the crystal can differ in energy in this supercell at its one k-point. So the final state was relaxed again from its copy nearest the initial structure, and ended 0.60 eV higher. This capture is at the level (+6/+5), 0.38 eV above the valence-band top and 1.12 eV below the conduction-band bottom. That isn't among the levels above, since the state at a charge of +5 misses being stable by 0.11 eV where it comes nearest. In that state, with one unpaired electron and 73% of the atoms' spin on two Nb, it has 6 O at 2.01 to 2.11 Å.", "Where Ru has a partly filled d or f shell, its levels are less sure, since its starting structures and spins come from semilocal functionals, and a hybrid too can misplace such a shell. No run was made at a negative charge, since the search stops where PBEsol shows no level of the defect's own for more electrons, so such a state isn't ruled out. That near the valence-band top, and at so high a charge, (+6/+4) may not lie in the gap at all, given the error of the correction for the cell's size. At a charge of +6 the correction for the cell's size is 1.2 eV. It takes the charge as a point, and hasn't been tested here at so high a charge, so what rests on that state is less sure than usual. The search stops at a charge of +6, though the defect may have more electrons to lose. So a level may be missing where the Fermi level is low. No sure result came of the search for a distortion that traps an electron at a charge of +4, so a lower state at a charge of +3 may have been missed.", "These further numbers aren't settled. States at a charge of +3 and +1 aren't counted, since a carrier is held only weakly or loosely, and a distortion that wasn't calculated might trap it. If they are counted, then by HSE06's own states, at +6, +5, +4, +3, +2, +1 and 0, the metastable (+2/+1) lies 0.31 eV below the conduction-band bottom, the metastable (+4/+3) lies 0.27 eV below the conduction-band bottom, the uncounted state at a charge of +1 misses being stable by 0.20 eV and the uncounted state at a charge of +3 misses being stable by 0.23 eV."], "on DD-RSH-CAM": ["The defect's levels aren't settled, since the perfect crystal itself gains by the distortion that the defect sets off. What follows is what came out all the same, and none of it is settled. Started from the distortion around one of the defect's states, the perfect supercell falls by 0.55 eV in PBEsol, and each state's energy may hold a gain of that kind.", "Our DFT code then relaxed the perfect cell and seven of the defect's structures in DD-RSH-CAM, on the same lattice. The perfect cell's atoms moved by up to 0.04 Å, which gained 0.40 eV, and the defect's structures were given the same moves beforehand. The valence-band top and the gap of 1.53 eV are DD-RSH-CAM's by our DFT code for the crystal's own cell, whose atoms were relaxed likewise, but on a k-mesh and with its symmetry kept. That narrowed the gap by 0.02 eV. DD-RSH-CAM's share of exact exchange falls from 100% at short range to 10% at long range, which is the inverse of the crystal's electronic permittivity, and is half way between at 0.3 Å. Where a band edge is made of d levels whose shell isn't full, DD-RSH-CAM's gap can be far too wide: by 1 to 3 eV in the monoxides from MnO to NiO (Liu et al., 2020, J. Phys.: Condens. Matter 32, 015502). In our tests it is 0.7 eV too wide in TiO₂, whose shell is empty, and in LiCoO₂, whose cobalt has no moment, it is 6.5 eV where HSE06 gives 4.2.", "At each structure's end our DFT code searched for a lower electronic state, with the net spin free. The atoms were held in that search, so it can miss a state that is lower only once they have moved. For the states that count it found none more than 0.03 eV lower.", "As the Fermi level rises through the gap, the defect's charge goes from +6 to +4, then +2, then 0. (+6/+4) lies 0.29 eV above the valence-band top and 1.24 eV below the conduction-band bottom. It takes more than one electron at once, but there the charge +5 lies 0.04 eV higher, so near that a negative U isn't shown. (+4/+2) isn't settled: at a charge of +3, no sure result came of the search for a distortion that traps its electron. Whatever that state's energy, the charges +4 and +2 cross 1.05 eV above the valence-band top and 0.48 eV below the conduction-band bottom. The charge of +2 may not be stable at all, since the state at a charge of +3 may lie lower. (+2/0) isn't settled: at a charge of +1, its electron might trap itself in so polar a crystal, and no distortion that would trap it was calculated. Whatever that state's energy, the charges +2 and 0 cross 1.11 eV above the valence-band top and 0.42 eV below the conduction-band bottom. The charge of 0 may not be stable at all, since the state at a charge of +1 may lie lower.", "Counting from the valence-band top, the study from r²SCAN's energies, in HSE06's gap of 1.5 eV, has (+6/+5) at 0.32 eV; (+5/+4) at 0.63 eV; (+4/+2) unsettled at 0.80 eV; (+2/0) unsettled at 1.11 eV. That puts (+6/+5) 1.18 eV and (+5/+4) 0.87 eV below HSE06's conduction-band bottom.", "At a charge of +2, it has 6 O at 2.00 to 2.10 Å. At a charge of +4, it has 6 O at 2.02 to 2.10 Å. At a charge of 0, it has 5 O at 1.98 to 2.28 Å. At a charge of +6, it has 5 O at 1.95 to 2.31 Å.", "The defect's own relaxation in DD-RSH-CAM gained 1.42 eV at +6, 1.06 eV at +5, 0.65 eV at +4, 1.00 eV at +2 and 0.67 eV at 0.", "At a charge of +6 the defect can capture an electron from the conduction-band bottom, which frees 1.20 eV. Its luminescence isn't settled, since too much of its relaxation depends on how the final state lies in the supercell. The atoms then rearrange, by 34.6 amu^½ Å in mass-weighted distance. An atom moves by 1.5 Å or more, even to the nearest copy of the final structure. Any error in DD-RSH-CAM's gap passes into these energies. The two charges' structures weren't found in matching places and orientations, and copies that are alike in the crystal can differ in energy in this supercell at its one k-point. So the final state was relaxed again from its copy nearest the initial structure, and ended 0.51 eV higher. This capture is at the level (+6/+5), 0.33 eV above the valence-band top and 1.20 eV below the conduction-band bottom. That isn't among the levels above, since the state at a charge of +5 misses being stable by 0.04 eV where it comes nearest. In that state, with one unpaired electron and 73% of the atoms' spin on two Nb, it has 6 O at 2.00 to 2.11 Å.", "Where Ru has a partly filled d or f shell, its levels are less sure, since its starting structures and spins come from semilocal functionals, and a hybrid too can misplace such a shell. No run was made at a negative charge, since the search stops where PBEsol shows no level of the defect's own for more electrons, so such a state isn't ruled out. That near the valence-band top, and at so high a charge, (+6/+4) may not lie in the gap at all, given the error of the correction for the cell's size. At a charge of +6 the correction for the cell's size is 1.2 eV. It takes the charge as a point, and hasn't been tested here at so high a charge, so what rests on that state is less sure than usual. The search stops at a charge of +6, though the defect may have more electrons to lose. So a level may be missing where the Fermi level is low. No sure result came of the search for a distortion that traps an electron at a charge of +4, so a lower state at a charge of +3 may have been missed.", "These further numbers aren't settled. States at a charge of +3 and +1 aren't counted, since a carrier is held only weakly or loosely, and a distortion that wasn't calculated might trap it. If they are counted, then by DD-RSH-CAM's own states, at +6, +5, +4, +3, +2, +1 and 0, the metastable (+2/+1) lies 0.37 eV below the conduction-band bottom, the metastable (+4/+3) lies 0.26 eV below the conduction-band bottom, the uncounted state at a charge of +1 misses being stable by 0.06 eV and the uncounted state at a charge of +3 misses being stable by 0.22 eV."]}, "run_times": ["HSE06 single point, with a search for lower states, in our DFT code (96 atoms): 24 s on one H100.", "HSE06 relaxation, with a search for lower states, in our DFT code (96 atoms): 22 s on one H200.", "HSE06 band edges of the host in our DFT code (48 atoms): 78 s on 16 vCPUs (AMD EPYC).", "HSE06 relaxation of the host's own cell in our DFT code (48 atoms): 531 s on 8 vCPUs (AMD EPYC).", "HSE06 band edges of the host in our DFT code (48 atoms): 174 s on 8 vCPUs (AMD EPYC).", "HSE06 relaxation, with a search for lower states, in our DFT code, 9 runs (96 to 97 atoms): 1,747 to 15,043 s each on 8 vCPUs (AMD EPYC, Intel Xeon).", "DD-RSH-CAM single point, with a search for lower states, in our DFT code, 2 runs (96 to 97 atoms): 1,135 to 5,579 s each on 8 vCPUs (AMD EPYC, Intel Xeon).", "DD-RSH-CAM relaxation, with a search for lower states, in our DFT code, 10 runs (96 to 97 atoms): 818 to 15,149 s each on 8 vCPUs (AMD EPYC, Intel Xeon).", "DD-RSH-CAM band edges of the host in our DFT code (48 atoms): 197 s on 16 vCPUs (AMD EPYC).", "DD-RSH-CAM relaxation of the host's own cell in our DFT code (48 atoms): 778 s on 8 vCPUs (AMD EPYC).", "DD-RSH-CAM band edges of the host in our DFT code (48 atoms): 281 s on 8 vCPUs (AMD EPYC).", "HSE06 single point, with a search for lower states, in our DFT code (97 atoms): 4,451 s on 8 vCPUs (Intel Xeon)."]}